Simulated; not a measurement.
{"formula": "Ta2Ni5", "space_group": "Ibam", "property": "relaxed structure and formation energy", "method": {"name": "r²SCAN", "program": "dft", "known_error": "On alloys and other crystals with few anions or none in our tests, it missed measured formation enthalpies by 0.05 eV per atom and volumes by 1.5% on average. Its competing phases and elements may have used any of our builds. Put on one zero, their energies agreed within 0.13 meV per atom in nine of ten, but about one magnetic run in fifty ended in another state."}, "notes": ["A learned potential took the relaxation's first steps, and DFT finished it. No distortion of lower symmetry was looked for, except any that an order of spins or orbitals brings, so the crystal may be unstable against one.", "The values with spin–orbit coupling rest on a further run, with no atom moved. All the others leave it out.", "The hull is built from a list of measured and predicted phases of these elements, in the same method. Most of those were relaxed by a learned potential and then loosely by DFT, which in a few left the potential's cell as it was.", "In our tests the cohesive energies of 22 transition metals missed by 0.4 eV per atom on average, and a compound carries its elements' errors in proportion.", "The states at the Fermi level are averaged over about 0.1 eV.", "A label such as Ni1 counts that element's sites, in the structure's order.", "The formation energy is relative to bcc Ta and ferromagnetic fcc Ni.", "Our list of phases has no other structure of this formula, so none was compared."], "structure": {"cell": {"a": 6.353, "b": 10.935, "c": 5.016}, "sites": [["Ta", "8j", 0.1824, 0.3988, 0], ["Ni", "4a", 0, 0, 0.25], ["Ni", "8g", 0, 0.2222, 0.25], ["Ni", "8j", 0.2223, 0.6295, 0]], "relaxed_in": "r²SCAN", "before_relaxation": {"source": "a calculated one from the Alexandria database", "space_group": "Ibam", "cell": {"a": 6.407, "b": 11.068, "c": 5.067}, "sites": [["Ta", "8j", 0.1823, 0.3991, 0], ["Ni", "4a", 0, 0, 0.25], ["Ni", "8g", 0, 0.2224, 0.25], ["Ni", "8j", 0.2214, 0.6289, 0]]}}, "values": {"formation_energy_eV_per_atom": -0.249, "energy_above_hull_meV_per_atom": 85, "cohesive_energy_eV_per_atom": 5.85, "band_gap_eV": 0.0, "states_at_fermi_level_per_eV_per_atom": 0.95, "unenhanced_sommerfeld_coefficient_mJ_per_K2_per_mol_of_atoms": 2.23, "density_g_per_cm3": 12.49, "volume_Å3_per_atom": 12.45, "magnetic_order": "none", "formation_energy_with_spin_orbit_eV_per_atom": -0.254, "band_gap_with_spin_orbit_eV": 0.0, "states_at_fermi_level_with_spin_orbit_per_eV_per_atom": 0.91, "dimensions_of_bonding": 3, "is_polar": false, "nearest_neighbours_Å": {"Ni–Ni": 2.39, "Ta–Ni": 2.54}, "neighbours": {"Ta": "11 Ni at 2.54 to 3.01 Å and 5 Ta (1 at 3.20, 2 at 3.35 and 2 at 3.41 Å)", "Ni1": "8 Ni (2 at 2.43, 2 at 2.51 and 4 at 2.59 Å) and 4 Ta at 2.62 Å [cuboctahedron]", "Ni2": "7 Ni at 2.39 to 2.51 Å and 4 Ta (2 at 2.58 and 2 at 2.72 Å)", "Ni3": "6 Ni (2 at 2.39, 2 at 2.49 and 2 at 2.59 Å) and 5 Ta (3 at 2.54, 1 at 2.59 and 1 at 3.01 Å)"}, "lowest_mixture_of_other_formulas": [{"formula": "TaNi3", "space_group": "I4/mmm", "share_of_atoms": 0.914, "formation_energy_eV_per_atom": -0.341, "structure_is_from": "the Materials Project"}, {"formula": "Ta2Ni", "space_group": "I4/mcm", "share_of_atoms": 0.086, "formation_energy_eV_per_atom": -0.253, "structure_is_from": "the Materials Project"}], "energy_above_that_mixture_meV_per_atom": 85}, "notes_on_the_results": {"notes": ["No lower state came from starting with parallel or opposed spins."]}, "run_times": {"relaxation_and_ground_state": ["The learned potential PET-OMat, first guess at the structure, which DFT may not use (14 atoms): 10 s on 4 vCPUs (AMD EPYC).", "r²SCAN single point, 13 runs (14 atoms): from 9 s (240 k-points, light settings) to 2.1 min (240 k-points, spin-polarised, light settings) on 4 vCPUs, summing to 11 min.", "r²SCAN single point, 7 runs (14 atoms): from 8 s to 22 s (both of those: 240 k-points, spin-polarised, light settings) on 16 vCPUs, summing to 86 s.", "r²SCAN relaxation (14 atoms, 240 k-points, 6 steps): 31 s on 4 vCPUs (Intel Xeon).", "r²SCAN single point with band energies (14 atoms, 240 k-points, bands at 207 k-points): 56 s on 4 vCPUs (Intel Xeon 6975P-C).", "r²SCAN single point with density of states (14 atoms, 135 k-points, 1,080-point k-mesh for the density of states): 2.1 min on 4 vCPUs (AMD EPYC 7R43).", "r²SCAN+SOC single point with density of states (14 atoms, 135 k-points, 1,080-point k-mesh for the density of states): 44 s on 16 vCPUs (AMD EPYC).", "Together these used 95 vCPU-minutes."]}}